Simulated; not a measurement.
{"formula": "Mn4In4Se5S5", "space_group": "Cm", "property": "electric field gradients and quadrupole couplings", "method": {"name": "r²SCAN+rVV10", "program": "dft", "known_error": "In our tests on 74 crystals, none a known magnet or with a U, 83 quadrupole couplings lay typically 10% from the measured ones, but small ones can be far off, and in four salts with nearly degenerate d orbitals Fe's Mössbauer splittings were mostly 1.6 to 3 times too large."}, "notes": ["The gradients are for atoms at rest. Vzz is the tensor's principal value of largest size. A coupling is the size of eQVzz/h, for the isotope's tabulated quadrupole moment Q (Stone, IAEA, INDC(NDS)-0833, 2021). A site's number counts its element's sites in the structure's order.", "Spin–orbit coupling is left out, which can move the gradients at and beside In. In our tests it moved some heavy elements' by next to nothing, and Bi's in Bi₂Se₃ by over half.", "The gradients are those of the magnetic state, whose order, uneven filling of the orbitals or slight distortion can give a site a gradient or an asymmetry that the structure's symmetry forbids. Where it makes a site's atoms differ, the largest is given. An NQR line leaves out the hyperfine field of that order, which would split it.", "The remaining notes are on the crystal's structure and ground state.", "Without a U, the gap in r²SCAN+rVV10 of a compound with moments on an open d shell can be several times too narrow.", "r²SCAN+rVV10 can choose the wrong magnetic order, or give one to a crystal that really has none."], "structure": {"cell": {"a": 32.745, "b": 3.914, "c": 6.778, "beta": 101.95}, "sites": [["Mn", "2a", 0, 0, 0], ["Mn", "2a", 0.0892, 0, 0.7508], ["Mn", "2a", 0.4994, 0, 0.5045], ["Mn", "2a", 0.5883, 0, 0.2667], ["In", "2a", 0.2081, 0, 0.2109], ["In", "2a", 0.387, 0, 0.0559], ["In", "2a", 0.7037, 0, 0.704], ["In", "2a", 0.8859, 0, 0.5551], ["Se", "2a", 0.1304, 0, 0.1333], ["Se", "2a", 0.2455, 0, 0.9079], ["Se", "2a", 0.3457, 0, 0.3467], ["Se", "2a", 0.7476, 0, 0.4221], ["Se", "2a", 0.8461, 0, 0.85], ["S", "2a", 0.0444, 0, 0.381], ["S", "2a", 0.4614, 0, 0.1307], ["S", "2a", 0.5445, 0, 0.8784], ["S", "2a", 0.6291, 0, 0.6322], ["S", "2a", 0.9605, 0, 0.6296]], "relaxed_in": "r²SCAN+rVV10", "starting_structure": "a calculated one from the Materials Project"}, "values": {"sites": {"Mn1": {"Vzz_1e21_V_per_m2": 1.32, "asymmetry": 0.17, "isotope": "55Mn", "quadrupole_coupling_size_MHz": 10.6, "highest_NQR_line_MHz": 3.15}, "Mn2": {"Vzz_1e21_V_per_m2": 1.08, "asymmetry": 0.25, "isotope": "55Mn", "quadrupole_coupling_size_MHz": 8.65, "highest_NQR_line_MHz": 2.56}, "Mn3": {"Vzz_1e21_V_per_m2": 1.36, "asymmetry": 0.28, "isotope": "55Mn", "quadrupole_coupling_size_MHz": 10.9, "highest_NQR_line_MHz": 3.21}, "Mn4": {"Vzz_1e21_V_per_m2": 1.01, "asymmetry": 0.28, "isotope": "55Mn", "quadrupole_coupling_size_MHz": 8.03, "highest_NQR_line_MHz": 2.37}, "In1": {"Vzz_1e21_V_per_m2": -9.57, "asymmetry": 0.09, "Vzz_axis": "towards a neighbouring Se", "isotope": "115In", "quadrupole_coupling_size_MHz": 179, "highest_NQR_line_MHz": 29.7}, "In2": {"Vzz_1e21_V_per_m2": -11.5, "asymmetry": 0.04, "Vzz_axis": "towards a neighbouring S", "isotope": "115In", "quadrupole_coupling_size_MHz": 214, "highest_NQR_line_MHz": 35.6}, "In3": {"Vzz_1e21_V_per_m2": -11.8, "asymmetry": 0.08, "Vzz_axis": "towards a neighbouring S", "isotope": "115In", "quadrupole_coupling_size_MHz": 219, "highest_NQR_line_MHz": 36.6}, "In4": {"Vzz_1e21_V_per_m2": -10.9, "asymmetry": 0.04, "Vzz_axis": "towards a neighbouring S", "isotope": "115In", "quadrupole_coupling_size_MHz": 203, "highest_NQR_line_MHz": 33.8}, "Se1": {"Vzz_1e21_V_per_m2": 27.7, "asymmetry": 0.06}, "Se2": {"Vzz_1e21_V_per_m2": -3.95, "asymmetry": 0.21}, "Se3": {"Vzz_1e21_V_per_m2": -3.54, "asymmetry": 0.07}, "Se4": {"Vzz_1e21_V_per_m2": -3.44, "asymmetry": 0.01}, "Se5": {"Vzz_1e21_V_per_m2": -3.6, "asymmetry": 0.07}, "S1": {"Vzz_1e21_V_per_m2": -3.69, "asymmetry": 0.07, "isotope": "33S", "quadrupole_coupling_size_MHz": 6.19, "highest_NQR_line_MHz": 3.1}, "S2": {"Vzz_1e21_V_per_m2": 11.5, "asymmetry": 0.01, "isotope": "33S", "quadrupole_coupling_size_MHz": 19.4, "highest_NQR_line_MHz": 9.68}, "S3": {"Vzz_1e21_V_per_m2": -3.82, "asymmetry": 0.04, "isotope": "33S", "quadrupole_coupling_size_MHz": 6.41, "highest_NQR_line_MHz": 3.2}, "S4": {"Vzz_1e21_V_per_m2": 12.3, "asymmetry": 0.06, "isotope": "33S", "quadrupole_coupling_size_MHz": 20.7, "highest_NQR_line_MHz": 10.3}, "S5": {"Vzz_1e21_V_per_m2": 11.4, "asymmetry": 0.01, "isotope": "33S", "quadrupole_coupling_size_MHz": 19.2, "highest_NQR_line_MHz": 9.58}}}, "ground_state": {"method": "r²SCAN+rVV10", "program": "dft", "energy_above_hull_meV_per_atom": 46, "magnetic_order": "ferrimagnetic"}, "notes_on_the_results": {"notes": ["By Löwdin's projections, In2's p orbital along the axis of Vzz holds 0.57 electrons, and the two across it 0.51 each on average; In3's p orbital along the axis of Vzz holds 0.57 electrons, and the two across it 0.50 each on average; In4's p orbital along the axis of Vzz holds 0.57 electrons, and the two across it 0.51 each on average. These counts move charge from anions to cations, so they compare only between sites with like neighbours, and to about 0.03 electron. In our tests an imbalance of under 0.2 electron followed the gradient poorly.", "The remaining notes are on the crystal's structure and ground state.", "Its opposed Mn moments are equal, as in an antiferromagnet, and it counts as ferrimagnetic only because no symmetry relates their sites."]}, "run_times": {"this_property": ["r²SCAN+rVV10 single point with electric field gradients (18 atoms, 100 k-points, spin-polarised): 63 s on 16 vCPUs (AMD EPYC).", "r²SCAN+rVV10 single point (18 atoms, 100 k-points, spin-polarised): 80 s on 16 vCPUs (AMD EPYC).", "Together these used 38 vCPU-minutes."]}}